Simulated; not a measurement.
{"formula": "Y2Cr2Co15", "space_group": "R-3m", "property": "orbital make-up of the electronic states", "method": {"name": "r²SCAN, with Löwdin's projections of the states", "program": "our DFT code", "known_error": "In our tests on 61 crystals, our DFT code and VASP agreed within 0.05 eV on a centre and 1 point on a share nine times in ten, but another choice of orbitals often changes a share by 10 to 60% of itself, and typically moves a centre by 0.1 eV, or by 0.3 for an early metal's d and 0.7 for a metal's p."}, "notes": ["Our DFT code projects the states on free atoms' orbitals, made orthogonal by Löwdin's method, and our own script averages over energy, so counts and shares are approximate.", "A shell's centre is the mean energy of the middle 80% of its filled states, over all its element's atoms, and its marks are the means around their 10% and 90% points. Its count includes its share of the bonds, so a formally empty shell has one too.", "Energies are from the Fermi level, and states are counted down to −12 eV, or −17 for Y 4d and Cr 3d. A shell may have gaps between its marks, so its centre is a mean and needn't be a level. Weight in a distant band can pull a mark far out, and the centre too.", "Densities of states are of both spins, and are converged to about 5%, except beside narrow peaks and in dips. Those at the Fermi level are averaged over about 0.1 eV, so beside a steep edge they take in its tail.", "The rest of the states lies in shells that aren't named, such as most elements' outer s, or in no orbital, as between the atoms. Most metals' empty p shells aren't projected on, so their neighbours' counts and shares take in part of that weight.", "The d shell of Y is wide enough to take in part of the neighbours' states, so its weight in the filled states and at the Fermi level can be too high.", "The remaining notes are on the crystal's structure and ground state.", "r²SCAN puts the magnetic metals Cr, Fe and Co too low in energy beside many of their compounds, so one that has been made can seem unstable, most of all where that element is among its competing phases.", "r²SCAN can give a metal moments that are too large, or that the real one lacks, and can choose the wrong order."], "structure": {"cell": {"a": 8.308, "c": 12.101}, "sites": [["Y", "6c", 0, 0, 0.341], ["Cr", "6c", 0, 0, 0.0788], ["Co", "9d", 0.5, 0, 0.5], ["Co", "18f", 0.3021, 0, 0], ["Co", "18h", 0.1657, 0.8343, 0.1743]], "relaxed_in": "r²SCAN", "starting_structure": "a calculated one from the Alexandria database"}, "values": {"filled_shells": {"Y 4d": {"electrons_per_atom": 2.4, "centre_eV": -2.78, "lower_mark_eV": -5.4, "upper_mark_eV": -0.7}, "Cr 3d": {"electrons_per_atom": 5.3, "centre_eV": -2.34, "lower_mark_eV": -4.6, "upper_mark_eV": -0.5}, "Co 3d": {"electrons_per_atom": 7.7, "centre_eV": -2.84, "lower_mark_eV": -4.7, "upper_mark_eV": -1.0}}, "states_at_the_fermi_level_per_eV_per_atom": 0.83, "mean_states_per_eV_per_atom_in_ranges_from_the_fermi_level": {"−1.5 to 0 eV": 0.91, "−0.3 to 0 eV": 0.86, "0 to 0.3 eV": 0.91, "0 to 1.5 eV": 1.18}, "shares_at_the_fermi_level_percent": {"Co 3d": 73, "Cr 3d": 11, "Y 4d": 5, "the rest": 10}, "states_at_the_fermi_level_per_eV_per_atom_of_its_element": {"Y 4d": 0.41, "Cr 3d": 0.88, "Co 3d": 0.77}}, "ground_state": {"method": "r²SCAN", "program": "our DFT code", "energy_above_hull_meV_per_atom": 72, "magnetic_order": "ferrimagnetic"}, "notes_on_the_results": {"notes": ["Within 1.5 eV of the Fermi level the density of states, per eV and atom and averaged over about 0.1 eV, is highest (1.44) at the lower end of that range. Within 1.5 eV of the Fermi level it is lowest (0.74) at −0.45 eV."]}, "run_times": {"this_property": ["Our DFT code, r²SCAN single point with density of states (19 atoms, 6×6×6 k-mesh, 11×11×11 k-mesh for the density of states, spin-polarised): 2.2 min on 16 vCPUs (Intel Xeon)."]}}